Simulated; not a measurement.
{"formula": "Cs6Au3H2Br", "space_group": "C2/m", "property": "Mössbauer parameters", "of": {"nucleus": "197Au"}, "method": {"name": "r²SCAN+rVV10", "program": "dft", "known_error": "Those of linear gold(I) were 11 to 38% too small, and those of square-planar gold(III) up to 1.9 mm/s off, most of all where the measured one is near zero."}, "notes": ["Spin–orbit coupling is left out, which can move the gradients at and beside Au. In our tests it moved some heavy elements' by next to nothing, and Bi's in Bi₂Se₃ by over half.", "Where the asymmetry is near 1, the signs and Vzz's axis say little.", "The line was fitted to shifts from −1.47 to +2.45 mm/s, so one outside that range may be further off.", "The remaining notes are on the crystal's structure and ground state.", "In our tests on compounds of Rh, Ir, Pd, Pt or Au with oxygen or a halogen, the gap in r²SCAN+rVV10 was typically 30 to 50% narrower than HSE06's, which may itself be too wide."], "structure": {"cell": {"a": 21.356, "b": 4.874, "c": 9.83, "beta": 105.01}, "sites": [["Cs", "4i", 0.1709, 0, 0.6025], ["Cs", "4i", 0.1737, 0, 0.0634], ["Cs", "4i", 0.4843, 0, 0.2382], ["Au", "2a", 0, 0, 0], ["Au", "4i", 0.3419, 0, 0.6771], ["H", "4i", 0.3274, 0, 0.1629], ["Br", "2c", 0, 0, 0.5]], "relaxed_in": "r²SCAN+rVV10", "starting_structure": "a calculated one from the Alexandria database"}, "values": {"sites": {"Au1": {"isomer_shift_mm_per_s": null, "quadrupole_splitting_mm_per_s": 0.35, "Vzz_1e21_V_per_m2": 2.88, "asymmetry": 0.93, "Vzz_axis": "at 54° to its shortest bond (to Cs)"}, "Au2": {"isomer_shift_mm_per_s": null, "quadrupole_splitting_mm_per_s": 0.18, "Vzz_1e21_V_per_m2": 1.62, "asymmetry": 0.51, "Vzz_axis": "at 62° to its shortest bond (to Cs)"}}}, "ground_state": {"method": "r²SCAN+rVV10", "program": "dft", "energy_above_hull_meV_per_atom": 82, "magnetic_order": "none"}, "notes_on_the_results": {"notes": ["The parameters are for atoms at rest. Velocities are for the γ ray of 77.3 keV. The splitting has the sign of eQVzz, for the ground level's tabulated quadrupole moment Q of +547 mb (Stone, IAEA, INDC(NDS)-0833, 2021). A site's number counts its element's sites in the structure's order.", "At Au1 the isomer shift comes out as +9.19 mm/s.", "At Au2 the isomer shift comes out as +8.65 mm/s.", "By Löwdin's projections in the DFT code, Au1's d orbitals hold 9.81 electrons, and dxy + dx²−y² − (dxz + dyz)/2 − dz² is +0.01, with z along the axis of Vzz; Au2's d orbitals hold 9.83 electrons, and dxy + dx²−y² − (dxz + dyz)/2 − dz² is +0.01, with z along the axis of Vzz. These counts move charge from anions to cations, so they compare only between sites with like neighbours, and to about 0.03 electron. A positive imbalance makes Vzz more positive, but uneven p orbitals, which aren't counted, often outweigh it.", "The isomer shift is against a source in Pt, from the density at the nucleus by a straight line that is fitted to the measured shifts of 12 sites. It misses those by nearly a fifth of their range, so the shift isn't given as a value."]}, "run_times": {"this_property": ["r²SCAN+rVV10 single point with electric field gradients (12 atoms, 96 k-points): 23 s on 4 vCPUs (Intel Xeon).", "r²SCAN+rVV10 single point (12 atoms, 96 k-points): 17 s on 16 vCPUs (Intel Xeon).", "Together these used 6.1 vCPU-minutes."]}}